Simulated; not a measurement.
{"material": "Im-3m Cr(110) on P3₁21 B₂O₃(01-11)", "family": "metals on semiconductors and insulators", "design": {"substrate": "B2O3", "film": "Cr", "fit": 1}, "method": "One abrupt interface between two stoichiometric slabs in vacuum, at 0 K, with the film strained to the substrate. Indices are on the axes of each space group's standard setting. Each crystal was relaxed beforehand in r²SCAN+rVV10 in VASP. The learned potential PET-MAD ranked its faces and endings, and with D3 chose the arrangement, and but for magnetic metals and some other magnets set the film's thinning and inner displacements and each slab's far face, which DFT holds as they are. r²SCAN+rVV10 in our DFT code (PAW, 480 eV, dipole correction) relaxed up to 6 Å on each side of the interface, and the same atoms of each slab alone, for up to three pairs of endings. The values are those of the pair with the highest work of separation less the cost of its two cuts, which is the potential's less what the bare slabs gain in DFT. Band edges are those of the unstrained bulk crystals in HSE06, plus any spin–orbit shift from r²SCAN in VASP, lined up by the atoms' potentials in each slab's middle, and followed to the interface along any field there.", "check_against_measurements": {"summary": "The barriers were compared with published measurements on 249 pairs, whatever face was measured and with a pair's two barriers related by its measured gap, and were 0.45 eV off for electrons and 0.53 for holes (root mean square), with the largest misses on wide gaps. Their differences between two substrates under one metal beat predicting none, though for electrons only narrowly without the gaps of over 5 eV, but those between two metals on one substrate didn't: they were 0.44 eV off against 0.38, though 70% of those measured at 0.2 eV or more had the right sign. The works were compared with those of 62 pairs, mostly from liquid drops on ceramics or glass and then raised by 28% (the median by which the solid metals' calculated surface energies exceed their liquids' measured surface tensions), and were 0.76 J/m² too high on average, most of all on nitrides, SiC and diamond, and their differences were worse than predicting none (1.04 against 0.54 J/m²). The dipole is unchecked. Where two metals' barriers were calculated to differ by 0.65 eV or more, the measured difference was typically a third of that, so a ranking of metals is the calculation's, and may not hold in real contacts. The 25 electron barriers that were calculated at 0.6 eV or less, with 1.5 eV or more for holes, were 0.5 eV too low on average. About a fifth of the library was added after this comparison: most of its magnets, ordered alloys and semimetals, every crystal of over 24 atoms, and those with Pr, Nd or a noble gas. Eleven electron barriers with those metals, seven of them Cr's, were then 0.77 eV off, or 0.43 without Cr on BN, which was 2.2 eV too low. Three more were stopped unfinished.", "properties": {"electron barrier": {"bar": "missed, with an error in a change of substrate of 0.63 eV, against a bar of 0.40 and 1.31 for predicting no change", "least_change_taken_as_resolved": "0.65 eV"}, "hole barrier": {"bar": "missed, with an error in a change of substrate of 0.80 eV, against a bar of 0.40 and 1.71 for predicting no change", "least_change_taken_as_resolved": "0.8 eV"}}, "failed": {"a barrier's change between two metals on one substrate": "an error of 0.44 eV, against a bar of 0.40 and 0.38 for predicting no change", "work of separation": "an error in a change of 1.04 J/m², against a bar of 0.45 and 0.54 for predicting no change"}}, "known_limit": "Against measurements of liquid metals on crystals with a gap, this method's works of separation did worse than predicting no change. They are those of ideal, clean faces, and can be many times the measured ones, above all on diamond, SiC and nitrides.", "warnings": ["r²SCAN makes chromium's moments several times too large, and its real order is a spin-density wave, so these values needn't be real chromium's.", "Chromium's calculated lattice constant is 2.3% over the measured one, so the strains aren't real chromium's.", "Nothing tests how far the two crystals would react in time, or whether this interface could be grown. Other faces, endings or oxygen contents can give very different values."], "substrate": {"formula": "B2O3", "space_group": "P3_121", "lattice_lengths_A": [4.324, 4.324, 8.191], "face": "(01-11)", "cells_in_the_ending": 1, "outer_planes_before_relaxing": "BO₂, O at 0.6 Å, B₂O₂ at 1.1 Å, B₂O at 1.4 Å", "on_the_relaxed_bare_face": "each element's outermost atom lies at a depth of 0.0 Å for O and 0.5 Å for B", "hse06_gap_eV": 8.51, "r2scan_rvv10_gap_without_spin_orbit_coupling_eV": 7.38, "spin_orbit_coupling_included": false, "bare_ionisation_energy_eV": 9.68, "bare_electron_affinity_eV": 1.16}, "film": {"formula": "Cr", "space_group": "Im-3m", "lattice_lengths_A": [2.951, 2.951, 2.951], "face": "(110)", "cells_in_the_ending": 1, "outer_planes_before_relaxing": "Cr₂, Cr₂ at 2.1 Å", "space_group_note": "The group is that without the spins. The cell was relaxed in a magnetic order of lower symmetry.", "note": "The lattice lengths are the unstrained crystal's, and the bare levels the strained film's.", "bare_work_function_eV": 4.56}, "fit": "6 cells of Cr(110) on 2 of B₂O₃(01-11), with [1-10] along [2-1-10], in 77.9 Å² and 222 atoms; the film is strained by +3.6% and +1.7% in the plane and −2.9% along its normal", "values": {"electron_barrier_eV": 3.02, "hole_barrier_eV": 5.49, "work_of_separation_J_per_m2": 0.94, "shortest_distance_across_A": 1.99, "interface_dipole_eV": 0.38}, "standard_errors": {}, "definitions": {"electron_barrier_eV": "The substrate's conduction edge less the Fermi level.", "hole_barrier_eV": "The Fermi level less the substrate's valence edge.", "work_of_separation_J_per_m2": "The energy to part the interface into two relaxed slabs, with the film still strained.", "shortest_distance_across_A": "The shortest distance between an atom of the substrate and one of the film.", "interface_dipole_eV": "How far joining raises the film's levels against the substrate's, from where a common vacuum level puts them."}, "search": ["the learned potential PET-MAD, with D3's dispersion, relaxed 32 placings, and has a work of separation of 1.48 J/m² for this one", "B₂O₃ ends, before relaxing and in one cell of its face, in BO₂, O at 0.6 Å, B₂O₂ at 1.1 Å, B₂O at 1.4 Å", "Cr ends, before relaxing and in one cell of its face, in Cr₂, Cr₂ at 2.1 Å", "the potential has no spin, and was given V in place of Cr", "in the search, magnetic Cr kept its bulk's structure throughout"], "other_endings": [], "bonding": "shortest distance across 1.99 Å (Cr–O, the film's atom first); contacts within 1.17 times their covalent radii and 0.7 Å of both atoms' shortest: Cr–O 15.4 per nm² at 1.99–2.33 Å, Cr–B 12.8 per nm² at 2.10–2.60 Å", "magnetism": ["bulk Cr is antiferromagnetic, with 2.7 µB on Cr, which came lowest from 3 collinear starts in VASP's r²SCAN before it was relaxed, by 293 meV for each magnetic atom; longer and non-collinear orders weren't tried, and the real crystal's may differ", "in our DFT code's spheres, which differ from VASP's, its magnetic atoms nearest the interface have 2.3 to 2.9 µB on Cr, against 3.1 µB on Cr at the bare face; inside the slab they have 2.6 µB on Cr", "Cr's cells are counted as magnetic ones, and its slab's moments needn't cancel", "with spins started as in the bulk, the joined cell has 0.0 µB, and its parts 0.0"], "moments_of_the_structures_atoms_bohr_magnetons": [0.0, -0.0, 0.0, 0.0, -0.0, -0.0, -0.0, 0.0, -0.0, 0.0, 0.0, 0.0, 0.0, -0.0, -0.0, -0.0, -0.0, -0.0, -0.0, -0.0, 0.0, -0.0, 0.0, 0.0, -0.0, 0.0, -0.0, 0.0, 0.0, 0.0, -0.0, 0.0, 0.0, 0.0, -0.0, 0.0, 0.0, -0.0, -0.0, -0.0, -0.0, -0.0, -0.0, -0.0, -0.0, 0.0, -0.0, -0.0, 0.0, 0.0, -0.0, -0.0, -0.0, 0.0, -0.0, 0.0, -0.0, 0.0, 0.0, -0.0, 0.0, 0.0, -0.0, -0.01, -0.0, -0.01, 0.0, 0.01, -0.01, -0.01, -0.0, -0.01, 0.0, 0.01, 0.0, 0.0, 0.0, 0.0, 0.0, -0.0, 0.0, -0.0, 0.0, 0.0, 0.0, -0.0, 0.0, 0.0, -0.0, -0.0, -0.0, 0.0, -0.0, 0.0, 0.0, 0.0, 0.0, -0.0, 0.0, 0.0, -0.0, 0.0, 0.0, 0.0, -0.0, 0.0, -0.0, -0.0, -0.0, 0.0, -0.0, 0.0, -0.0, 0.0, -0.0, 0.0, -0.0, 0.0, 0.0, -0.0, 0.0, 0.0, 0.0, 0.0, 0.0, -0.0, 0.0, 0.0, 0.0, -0.0, 0.0, 0.0, 0.0, 0.0, -0.0, 0.0, -0.0, 0.0, -0.0, -0.0, -0.01, 0.0, 0.01, 0.01, -0.0, 0.0, 0.01, 0.01, 0.01, 0.01, 3.1, -3.11, 2.59, -2.59, 2.58, -2.57, 2.63, -2.58, 2.47, -2.54, 2.7, -2.54, 3.11, -3.11, 2.59, -2.59, 2.57, -2.57, 2.57, -2.59, 2.5, -2.53, 2.56, -2.46, 3.11, -3.11, 2.59, -2.59, 2.57, -2.57, 2.59, -2.59, 2.59, -2.45, 2.36, -2.62, 3.11, -3.1, 2.59, -2.59, 2.59, -2.59, 2.64, -2.65, 2.62, -2.6, 2.53, -2.76, 3.11, -3.11, 2.59, -2.59, 2.6, -2.61, 2.66, -2.7, 2.62, -2.76, 2.87, -2.68, 3.11, -3.11, 2.59, -2.59, 2.6, -2.59, 2.65, -2.65, 2.53, -2.65, 2.56, -2.3], "structure": {"cell_A": [[4.324, 0.0, 0.0], [0.0, 18.013, 0.0], [0.0, 0.0, 40.96]], "symbols": "O B O O B O B O B O B O O B O O B O O B O B O B O B O O B O O B O O B O B O B O B O O B O O B O O B O B O B O B O O B O O B O O B O B O B O B O O B O O B O O B O B O B O B O O B O O B O O B O B O B O B O O B O O B O O B O B O B O B O O B O O B O O B O B O B O B O O B O O B O O B O B O B O B O O B O Cr Cr Cr Cr Cr Cr Cr Cr Cr Cr Cr Cr Cr Cr Cr Cr Cr Cr Cr Cr Cr Cr Cr Cr Cr Cr Cr Cr Cr Cr Cr Cr Cr Cr Cr Cr Cr Cr Cr Cr Cr Cr Cr Cr Cr Cr Cr Cr Cr Cr Cr Cr Cr Cr Cr Cr Cr Cr Cr Cr Cr Cr Cr Cr Cr Cr Cr Cr Cr Cr Cr Cr", "substrate_atoms": 150, "positions_from_the_learned_potential_A": [[2.57, 7.68, 6.54], [1.99, 8.81, 6.99], [0.46, 1.02, 6.83], [4.03, 5.94, 7.07], [3.13, 6.85, 7.49], [1.55, 4.59, 7.37], [0.19, 4.74, 7.45], [0.89, 8.74, 7.82], [2.34, 3.56, 7.79], [3.71, 3.67, 7.77], [0.72, 1.62, 8.04], [1.83, 2.39, 8.25], [2.82, 7.08, 8.82], [3.35, 0.27, 9.04], [0.05, 1.18, 9.17], [0.15, 5.86, 9.97], [3.41, 6.72, 10.0], [0.48, 8.85, 10.13], [1.85, 4.43, 10.59], [0.81, 5.23, 10.98], [3.7, 3.11, 11.03], [2.34, 3.25, 11.07], [2.84, 7.16, 11.18], [0.17, 2.05, 11.36], [1.54, 2.2, 11.42], [2.96, 0.07, 11.43], [4.0, 0.86, 11.83], [0.52, 5.51, 12.29], [3.35, 7.59, 12.38], [0.1, 8.44, 12.43], [2.26, 4.31, 13.38], [1.19, 5.16, 13.43], [2.69, 7.24, 13.53], [4.0, 2.88, 13.98], [2.96, 3.67, 14.38], [1.54, 1.54, 14.4], [0.17, 1.7, 14.45], [0.65, 5.6, 14.61], [2.33, 0.49, 14.77], [3.7, 0.65, 14.82], [2.96, 7.52, 14.84], [4.0, 8.31, 15.23], [2.69, 3.95, 15.69], [1.19, 6.03, 15.78], [2.26, 6.89, 15.84], [0.1, 2.75, 16.78], [3.35, 3.6, 16.84], [0.52, 5.69, 16.93], [1.84, 1.32, 17.39], [0.74, 2.05, 17.75], [1.49, 8.98, 17.86], [2.33, 0.12, 17.8], [2.76, 4.03, 17.99], [2.29, 7.92, 18.22], [3.65, 8.11, 18.29], [0.73, 5.97, 18.25], [1.78, 6.74, 18.68], [0.3, 2.22, 19.03], [3.22, 4.57, 19.14], [4.31, 5.37, 19.24], [1.93, 1.22, 20.44], [0.77, 1.88, 20.24], [2.41, 4.26, 20.22], [1.51, 8.54, 21.42], [2.68, 0.56, 21.37], [3.39, 7.34, 22.2], [1.96, 7.51, 22.31], [4.29, 2.31, 21.29], [4.14, 6.17, 22.51], [1.22, 6.24, 22.22], [2.52, 4.29, 21.54], [3.56, 4.88, 22.24], [2.55, 0.62, 22.75], [0.53, 2.71, 22.43], [1.73, 3.47, 22.35], [0.41, 16.68, 6.54], [4.15, 17.82, 6.99], [2.63, 10.03, 6.83], [1.87, 14.94, 7.07], [0.97, 15.86, 7.49], [3.71, 13.59, 7.37], [2.35, 13.75, 7.45], [3.05, 17.75, 7.82], [0.18, 12.57, 7.79], [1.55, 12.68, 7.77], [2.88, 10.63, 8.04], [3.99, 11.4, 8.25], [0.66, 16.09, 8.82], [1.19, 9.28, 9.04], [2.21, 10.19, 9.17], [2.31, 14.87, 9.97], [1.25, 15.73, 10.0], [2.65, 17.85, 10.13], [4.01, 13.43, 10.59], [2.98, 14.23, 10.98], [1.54, 12.12, 11.03], [0.18, 12.26, 11.07], [0.68, 16.16, 11.18], [2.33, 11.05, 11.36], [3.7, 11.21, 11.42], [0.8, 9.08, 11.43], [1.84, 9.87, 11.83], [2.69, 14.51, 12.29], [1.19, 16.6, 12.38], [2.26, 17.45, 12.43], [0.1, 13.31, 13.38], [3.35, 14.17, 13.43], [0.52, 16.25, 13.53], [1.84, 11.89, 13.98], [0.8, 12.68, 14.38], [3.7, 10.55, 14.4], [2.33, 10.7, 14.45], [2.81, 14.6, 14.61], [0.17, 9.5, 14.77], [1.54, 9.65, 14.82], [0.8, 16.53, 14.84], [1.84, 17.32, 15.23], [0.52, 12.96, 15.69], [3.35, 15.04, 15.78], [0.1, 15.89, 15.84], [2.26, 11.76, 16.78], [1.19, 12.61, 16.84], [2.69, 14.69, 16.93], [4.0, 10.33, 17.39], [2.94, 11.1, 17.78], [3.69, 17.97, 17.73], [0.13, 9.12, 17.86], [0.67, 13.05, 18.05], [0.18, 16.94, 18.12], [1.54, 17.11, 18.23], [3.0, 14.97, 18.23], [4.03, 15.77, 18.63], [2.69, 11.31, 19.13], [1.23, 13.58, 19.17], [2.34, 14.34, 19.24], [0.0, 10.09, 20.45], [3.3, 11.0, 20.31], [0.56, 13.35, 20.37], [3.74, 17.87, 20.8], [0.61, 9.54, 21.56], [1.35, 16.64, 21.35], [0.0, 16.82, 21.43], [2.74, 11.61, 21.42], [2.1, 15.86, 22.26], [3.55, 15.96, 22.19], [0.82, 13.6, 21.65], [1.69, 14.46, 22.29], [0.42, 10.06, 22.83], [3.24, 12.02, 22.61], [0.13, 12.83, 22.6], [1.36, 4.57, 34.42], [3.52, 6.07, 34.42], [3.52, 4.57, 32.4], [1.36, 6.07, 32.4], [1.36, 4.57, 30.37], [3.52, 6.07, 30.37], [3.52, 4.57, 28.35], [1.36, 6.07, 28.35], [1.36, 4.57, 26.32], [3.52, 6.07, 26.32], [3.52, 4.57, 24.3], [1.36, 6.07, 24.3], [1.36, 7.57, 34.42], [3.52, 9.07, 34.42], [3.52, 7.57, 32.4], [1.36, 9.07, 32.4], [1.36, 7.57, 30.37], [3.52, 9.07, 30.37], [3.52, 7.57, 28.35], [1.36, 9.07, 28.35], [1.36, 7.57, 26.32], [3.52, 9.07, 26.32], [3.52, 7.57, 24.3], [1.36, 9.07, 24.3], [1.36, 10.57, 34.42], [3.52, 12.07, 34.42], [3.52, 10.57, 32.4], [1.36, 12.07, 32.4], [1.36, 10.57, 30.37], [3.52, 12.07, 30.37], [3.52, 10.57, 28.35], [1.36, 12.07, 28.35], [1.36, 10.57, 26.32], [3.52, 12.07, 26.32], [3.52, 10.57, 24.3], [1.36, 12.07, 24.3], [1.36, 13.58, 34.42], [3.52, 15.08, 34.42], [3.52, 13.58, 32.4], [1.36, 15.08, 32.4], [1.36, 13.58, 30.37], [3.52, 15.08, 30.37], [3.52, 13.58, 28.35], [1.36, 15.08, 28.35], [1.36, 13.58, 26.32], [3.52, 15.08, 26.32], [3.52, 13.58, 24.3], [1.36, 15.08, 24.3], [1.36, 16.58, 34.42], [3.52, 0.07, 34.42], [3.52, 16.58, 32.4], [1.36, 0.07, 32.4], [1.36, 16.58, 30.37], [3.52, 0.07, 30.37], [3.52, 16.58, 28.35], [1.36, 0.07, 28.35], [1.36, 16.58, 26.32], [3.52, 0.07, 26.32], [3.52, 16.58, 24.3], [1.36, 0.07, 24.3], [1.36, 1.57, 34.42], [3.52, 3.07, 34.42], [3.52, 1.57, 32.4], [1.36, 3.07, 32.4], [1.36, 1.57, 30.37], [3.52, 3.07, 30.37], [3.52, 1.57, 28.35], [1.36, 3.07, 28.35], [1.36, 1.57, 26.32], [3.52, 3.07, 26.32], [3.52, 1.57, 24.3], [1.36, 3.07, 24.3]], "relaxed_positions_A": [[2.57, 7.68, 6.54], [1.99, 8.81, 6.99], [0.46, 1.02, 6.83], [4.03, 5.94, 7.07], [3.13, 6.85, 7.49], [1.55, 4.59, 7.37], [0.19, 4.74, 7.45], [0.89, 8.74, 7.82], [2.34, 3.56, 7.79], [3.71, 3.67, 7.77], [0.72, 1.62, 8.04], [1.83, 2.39, 8.25], [2.82, 7.08, 8.82], [3.35, 0.27, 9.04], [0.05, 1.18, 9.17], [0.15, 5.86, 9.97], [3.41, 6.72, 10.0], [0.48, 8.85, 10.13], [1.85, 4.43, 10.59], [0.81, 5.23, 10.98], [3.7, 3.11, 11.03], [2.34, 3.25, 11.07], [2.84, 7.16, 11.18], [0.17, 2.05, 11.36], [1.54, 2.2, 11.42], [2.96, 0.07, 11.43], [4.0, 0.86, 11.83], [0.52, 5.51, 12.29], [3.35, 7.59, 12.38], [0.1, 8.44, 12.43], [2.26, 4.31, 13.38], [1.19, 5.16, 13.43], [2.69, 7.24, 13.53], [4.0, 2.88, 13.98], [2.96, 3.67, 14.38], [1.54, 1.54, 14.4], [0.17, 1.7, 14.45], [0.65, 5.6, 14.61], [2.33, 0.49, 14.77], [3.7, 0.65, 14.82], [2.96, 7.52, 14.84], [4.0, 8.31, 15.23], [2.69, 3.95, 15.69], [1.19, 6.03, 15.78], [2.26, 6.89, 15.84], [0.1, 2.75, 16.78], [3.35, 3.6, 16.84], [0.52, 5.69, 16.93], [1.84, 1.32, 17.39], [0.76, 2.08, 17.76], [1.51, 9.0, 17.89], [2.33, 0.13, 17.84], [2.78, 4.05, 17.99], [2.3, 7.94, 18.26], [3.67, 8.11, 18.31], [0.76, 5.96, 18.26], [1.81, 6.74, 18.67], [0.38, 2.31, 19.04], [3.27, 4.53, 19.16], [4.36, 5.35, 19.25], [2.1, 1.24, 20.26], [0.95, 1.95, 20.21], [2.52, 4.2, 20.27], [1.62, 8.6, 21.29], [2.82, 0.62, 21.26], [3.53, 7.38, 22.08], [2.11, 7.59, 22.15], [4.57, 2.37, 21.32], [4.29, 6.24, 22.35], [1.37, 6.34, 22.18], [2.74, 4.25, 21.58], [3.74, 4.94, 22.21], [2.65, 0.76, 22.59], [0.83, 2.65, 22.51], [2.02, 3.43, 22.45], [0.41, 16.68, 6.54], [4.15, 17.82, 6.99], [2.63, 10.03, 6.83], [1.87, 14.94, 7.07], [0.97, 15.86, 7.49], [3.71, 13.59, 7.37], [2.35, 13.75, 7.45], [3.05, 17.75, 7.82], [0.18, 12.57, 7.79], [1.55, 12.68, 7.77], [2.88, 10.63, 8.04], [3.99, 11.4, 8.25], [0.66, 16.09, 8.82], [1.19, 9.28, 9.04], [2.21, 10.19, 9.17], [2.31, 14.87, 9.97], [1.25, 15.73, 10.0], [2.65, 17.85, 10.13], [4.01, 13.43, 10.59], [2.98, 14.23, 10.98], [1.54, 12.12, 11.03], [0.18, 12.26, 11.07], [0.68, 16.16, 11.18], [2.33, 11.05, 11.36], [3.7, 11.21, 11.42], [0.8, 9.08, 11.43], [1.84, 9.87, 11.83], [2.69, 14.51, 12.29], [1.19, 16.6, 12.38], [2.26, 17.45, 12.43], [0.1, 13.31, 13.38], [3.35, 14.17, 13.43], [0.52, 16.25, 13.53], [1.84, 11.89, 13.98], [0.8, 12.68, 14.38], [3.7, 10.55, 14.4], [2.33, 10.7, 14.45], [2.81, 14.6, 14.61], [0.17, 9.5, 14.77], [1.54, 9.65, 14.82], [0.8, 16.53, 14.84], [1.84, 17.32, 15.23], [0.52, 12.96, 15.69], [3.35, 15.04, 15.78], [0.1, 15.89, 15.84], [2.26, 11.76, 16.78], [1.19, 12.61, 16.84], [2.69, 14.69, 16.93], [4.0, 10.33, 17.39], [2.95, 11.11, 17.79], [3.69, 17.99, 17.77], [0.15, 9.15, 17.9], [0.66, 13.06, 18.02], [0.18, 16.95, 18.16], [1.54, 17.1, 18.23], [2.98, 14.98, 18.24], [4.02, 15.77, 18.64], [2.7, 11.36, 19.12], [1.21, 13.55, 19.17], [2.3, 14.34, 19.24], [0.01, 10.13, 20.43], [3.32, 11.04, 20.32], [0.54, 13.27, 20.35], [3.88, 17.89, 20.74], [0.65, 9.54, 21.53], [1.46, 16.63, 21.25], [0.11, 16.8, 21.32], [2.76, 11.66, 21.41], [2.23, 15.76, 22.01], [3.65, 15.85, 21.96], [0.83, 13.54, 21.63], [1.71, 14.44, 22.17], [0.4, 9.92, 22.81], [3.25, 12.01, 22.64], [0.2, 12.76, 22.62], [1.52, 4.57, 34.53], [3.69, 6.07, 34.53], [3.69, 4.57, 32.51], [1.52, 6.07, 32.51], [1.52, 4.57, 30.48], [3.69, 6.07, 30.48], [3.68, 4.57, 28.42], [1.51, 6.08, 28.43], [1.52, 4.61, 26.37], [3.66, 6.1, 26.36], [3.73, 4.65, 24.32], [1.41, 6.17, 24.32], [1.52, 7.57, 34.53], [3.69, 9.07, 34.53], [3.69, 7.57, 32.51], [1.52, 9.07, 32.51], [1.52, 7.57, 30.48], [3.69, 9.07, 30.48], [3.67, 7.57, 28.43], [1.51, 9.07, 28.44], [1.48, 7.59, 26.37], [3.64, 9.05, 26.38], [3.51, 7.62, 24.26], [1.5, 9.13, 24.31], [1.52, 10.57, 34.53], [3.69, 12.07, 34.53], [3.69, 10.57, 32.51], [1.52, 12.07, 32.51], [1.52, 10.57, 30.48], [3.69, 12.07, 30.48], [3.68, 10.56, 28.43], [1.53, 12.07, 28.43], [1.51, 10.56, 26.38], [3.7, 12.04, 26.38], [3.59, 10.48, 24.34], [1.62, 12.03, 24.31], [1.52, 13.57, 34.53], [3.69, 15.07, 34.53], [3.69, 13.57, 32.51], [1.52, 15.07, 32.51], [1.52, 13.57, 30.48], [3.69, 15.07, 30.48], [3.69, 13.58, 28.42], [1.53, 15.08, 28.4], [1.54, 13.56, 26.37], [3.7, 15.07, 26.33], [3.66, 13.45, 24.4], [1.54, 15.0, 24.28], [1.52, 16.58, 34.53], [3.69, 0.06, 34.53], [3.69, 16.58, 32.51], [1.52, 0.06, 32.51], [1.52, 16.58, 30.48], [3.69, 0.06, 30.48], [3.7, 16.58, 28.39], [1.54, 0.06, 28.38], [1.54, 16.58, 26.28], [3.72, 0.05, 26.27], [3.62, 16.46, 24.17], [1.51, 0.12, 24.15], [1.52, 1.56, 34.53], [3.69, 3.07, 34.53], [3.69, 1.56, 32.51], [1.52, 3.07, 32.51], [1.52, 1.56, 30.48], [3.69, 3.07, 30.48], [3.7, 1.56, 28.39], [1.53, 3.06, 28.41], [1.55, 1.57, 26.3], [3.7, 3.08, 26.35], [3.79, 1.56, 24.15], [1.5, 3.16, 24.43]], "largest_force_eV_per_A": 0.189}, "run_times": ["structure search with the learned potential PET-MAD and D3 (222 atoms): 1,107 s on 16 vCPUs (AMD EPYC).", "r²SCAN+rVV10 potentials and edges of a bulk crystal in our DFT code (15 atoms): 5 s on 16 vCPUs (AMD EPYC).", "HSE06 band edges of a bulk crystal in our DFT code (15 atoms): 14 s on 16 vCPUs (AMD EPYC).", "r²SCAN+rVV10 relaxation of a slab in our DFT code (222 atoms): 2,901 s on 60 vCPUs (Intel Xeon).", "r²SCAN+rVV10 single point of a slab in our DFT code (222 atoms): 1,057 s on 60 vCPUs (Intel Xeon).", "r²SCAN+rVV10 relaxation of a slab in our DFT code, 2 runs (72 to 150 atoms): 73 to 297 s each on 16 vCPUs (Intel Xeon).", "r²SCAN+rVV10 single point of a slab in our DFT code, 2 runs (72 to 150 atoms): 49 to 84 s each on 16 vCPUs (AMD EPYC)."]}